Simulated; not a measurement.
{"formula": "La2YAs3", "space_group": "I4/mmm", "property": "electric field gradients and quadrupole couplings", "method": {"name": "r²SCAN+rVV10", "program": "dft", "known_error": "In our tests on 74 crystals, 83 quadrupole couplings of various elements lay typically 10% from the measured ones, and within 25% four times in five, though small ones can be far off."}, "notes": ["The gradients are for atoms at rest. Vzz is the tensor's principal value of largest size. A coupling is the size of eQVzz/h, for the isotope's tabulated quadrupole moment Q (Stone, IAEA, INDC(NDS)-0833, 2021). A site's number counts its element's sites in the structure's order."], "caution": "Some of these results are doubtful; see the notes after them.", "values": {"sites": {"La": {"Vzz_1e21_V_per_m2": 1.78, "asymmetry": 0.0, "isotope": "139La", "quadrupole_coupling_size_MHz": 8.86, "highest_NQR_line_MHz": 1.9}, "Y": {"Vzz_1e21_V_per_m2": -3.14, "asymmetry": 0.0}, "As1": {"Vzz_1e21_V_per_m2": -5.85, "asymmetry": 0.0, "Vzz_axis": "along c (towards a neighbouring La)", "isotope": "75As", "quadrupole_coupling_size_MHz": 44.0, "highest_NQR_line_MHz": 22.0}, "As2": {"Vzz_1e21_V_per_m2": 2.31, "asymmetry": 0.0, "Vzz_axis": "along c (along its bonds to La and Y)", "isotope": "75As", "quadrupole_coupling_size_MHz": 17.3, "highest_NQR_line_MHz": 8.67}}}, "structure": {"cell": {"a": 4.293, "c": 18.144}, "sites": [["La", "4e", 0, 0, 0.3347], ["Y", "2a", 0, 0, 0], ["As", "2b", 0, 0, 0.5], ["As", "4e", 0, 0, 0.1627]], "relaxed_in": "r²SCAN+rVV10", "starting_structure": "a calculated one from the Alexandria database"}, "ground_state": {"method": "r²SCAN+rVV10", "program": "dft", "energy_above_hull_meV_per_atom": 32, "magnetic_order": "none"}, "notes_on_the_results": {"notes": ["By Löwdin's projections, As1's p orbital along the axis of Vzz holds 1.34 electrons, and the two across it 1.36 each on average; As2's p orbital along the axis of Vzz holds 1.34 electrons, and the two across it 1.32 each on average. These counts move charge from anions to cations, so they compare only between sites with like neighbours, and to about 0.03 electron. In our tests an imbalance of under 0.2 electron followed the gradient poorly.", "At La and Y, a coarser mesh of k-points may change the gradient by up to a quarter, or by 0.04 × 10²¹ V/m² where it is small.", "The remaining notes are on the crystal's structure and ground state.", "Another structure of this formula, one from OQMD in space group P-3m1, lies 20 meV per atom below the crystal.", "The ground state's bands, in r²SCAN+rVV10, touch or overlap only slightly, and that functional can close a real gap."]}, "run_times": {"this_property": ["r²SCAN+rVV10 single point with electric field gradients (6 atoms, 2,352 k-points): 10 s on 16 vCPUs (Intel Xeon).", "r²SCAN+rVV10 single point with electric field gradients (6 atoms, 1,125 k-points): 24 s on 4 vCPUs (Intel Xeon).", "r²SCAN+rVV10 single point (6 atoms, 512 k-points): 30 s on 4 vCPUs (Intel Xeon).", "Together these used 6.3 vCPU-minutes."]}}